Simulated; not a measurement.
{"material": "Sc₃RuC₄ on 6H-SiC(0001)", "family": "contacts to silicon carbide", "design": {"semiconductor": "6H-SiC", "face": "(0001)", "contact": "Sc3RuC4"}, "name": "Sc₃RuC₄ on 6H-SiC(0001)", "semiconductor": "6H-SiC", "semiconductor_face": "(0001)", "contact": "Sc3RuC4", "contact_structure": "relaxed from COD 4302610", "contact_space_group": "Immm", "spin": "none, so any magnetic order is left out", "terminating_element": null, "segregated_element": null, "method": "Periodic cells of alternating semiconductor and contact, each with two interfaces and its own orientation of the contact, which takes the strain. The learned potential PET-MAD chose each cell's endings and arrangement. Our DFT code then relaxed all but the semiconductor's middle in r²SCAN (PAW, 480 eV). A barrier joins r²SCAN's Fermi level to the bulk's HSE06 band edges through the electrostatic potential in that middle, with spin–orbit coupling in the valence edge. It is the named face's, and the interface energy is the mean of that face's and the opposite one's. The interface energy is against the bulk semiconductor and the strained contact, whose strain energy is the learned potential's, at the chemical potentials given, which are in the middle of any range that is left free, and against the pure element for any added atoms. That with no reservoir has each cell at the potentials that favour it least, of those that the two crystals allow. A relaxation has settled once its forces are under 0.12 eV/Å and the next step promises under 0.03 eV, or once they are under 0.35 eV/Å and two steps have gained under 0.03 eV.", "check_against_measurements": {"summary": "This method failed its comparison with measurements on such contacts. Against 8 published barriers of cleanly laid or reacted contacts on bare 6H-SiC, it was 0.39 eV off (root mean square), and 0.18 eV too high on average. Seven more, on oxygen-covered 3C-SiC, were 0.71 eV too low. Over all 15, the difference between two contacts was 0.51 eV off, which is worse than the 0.41 eV of predicting none, and had the right sign in only 12 of 23 pairs that differ by 0.2 eV or more. Most compounds, and interface energies, are unchecked. The calculated gaps are 0.11 to 0.14 eV under the measured ones in Hara's thesis (Kyoto University). So these values are this method's, and aren't known to be a real contact's.", "properties": {}}, "notes": ["on this polar face the barrier is rough, as the potential's slope in the semiconductor's middle is followed in a straight line to the face", "every interface is clean and at 0 K; the search lets the outer 3 to 4 Å of each crystal mix, which for a reactive metal can take up most or all of the contact, as that may be only 11 Å thick", "the search is short and can miss the lowest arrangement, and the barriers have no image lowering or band bending", "the k-mesh is shifted to leave out the zone's centre, so states at a band's very edge aren't sampled; a negative barrier means that the Fermi level lies in the band, and its size is rough", "VASP supplied the band edges' small steps from the k-mesh to the true extrema, and the spin–orbit shift", "the search could add or remove outer atoms, so the element that meets the contact needn't be the one that usually ends this face"], "electron_barrier_eV": 1.1, "hole_barrier_eV": 1.81, "hse06_band_gap_eV": 2.91, "interface_energy_J_per_m2": 1.58, "interface_energy_with_no_reservoir_J_per_m2": 2.32, "values_are": "means over the cells", "cells_without_a_result": 0, "barrier_standard_error_eV": 0.19, "barrier_standard_error_is": "from the 0.27 eV by which such a contact's cells usually scatter", "chemical_potentials_against_the_elements_eV": {"Si": -0.36, "C": -0.36, "Sc": -0.64, "Ru": -1.92}, "cells": [{"contact_face": "(001)", "contact_strains_percent": [3.5, -4.2], "area_angstrom2": 73.8, "formula": "C128Ru10Sc39Si82", "electron_barrier_eV": 0.97, "hole_barrier_eV": 1.94, "interface_energy_J_per_m2": 1.51, "rough_electron_barrier_at_the_opposite_face_eV": 0.62, "k_mesh": [4, 4, 1], "largest_force_eV_per_angstrom": 0.09, "relaxation_settled": true, "thickest_mixed_layer_angstrom": 0.0, "contact_atoms": 96, "contact_atoms_over_3.6_angstrom_from_the_semiconductors": 66, "structure_from_the_learned_potential": {"lattice_angstrom": [[-1.538, 7.993, 0.0], [-9.23, 0.0, 0.0], [0.181, 0.433, 38.34]], "species": ["C", "C", "C", "C", "C", "C", "C", "C", "C", "C", "Sc", "Sc", "Sc", "Sc", "Sc", "Sc", "Sc", "Sc", "Sc", "C", "C", "C", "C", "C", "C", "C", "C", "C", "Si", "Si", "Si", "Si", "Si", "Si", "Si", "Si", "Si", "C", "C", "C", "C", "C", "C", "C", "C", "C", "Si", "Si", "Si", "Si", "Si", "Si", "Si", "Si", "Si", "C", "C", "C", "C", "C", "C", "C", "C", "C", "Si", "Si", "Si", "Si", "Si", "Si", "Si", "Si", "Si", "C", "C", "C", "C", "C", "C", "C", "C", "C", "Si", "Si", "Si", "Si", "Si", "Si", "Si", "Si", "Si", "C", "C", "C", "C", "C", "C", "C", "C", "C", "Si", "Si", "Si", "Si", "Si", "Si", "Si", "Si", "Si", "C", "C", "C", "C", "C", "C", "C", "C", "C", "Si", "Si", "Si", "Si", "Si", "Si", "Si", "Si", "Si", "C", "C", "C", "C", "C", "C", "C", "C", "C", "Si", "Si", "Si", "Si", "Si", "Si", "Si", "Si", "Si", "C", "C", "C", "C", "C", "C", "C", "C", "C", "Si", "Si", "Si", "Si", "Si", "Si", "Si", "Si", "Si", "C", "C", "C", "C", "C", "C", "C", "C", "C", "Si", "Si", "Si", "Si", "Si", "Si", "Si", "Si", "Si", "C", "C", "C", "C", "Si", "C", "C", "C", "Sc", "Sc", "Sc", "Sc", "Sc", "Sc", "Sc", "Sc", "Sc", "Sc", "C", "C", "C", "C", "C", "C", "C", "C", "C", "C", "Ru", "Ru", "Ru", "Ru", "Ru", "Sc", "Sc", "Sc", "Sc", "Sc", "C", "C", "C", "C", "C", "C", "C", "C", "C", "C", "Sc", "Sc", "Sc", "Sc", "Sc", "Sc", "Sc", "Sc", "Sc", "Sc", "C", "C", "C", "C", "C", "C", "C", "C", "C", "C", "Ru", "Ru", "Ru", "Ru", "Ru", "Sc", "Sc", "Sc", "Sc", "Sc"], "cartesian_positions_angstrom": [[-4.716, 1.778, -13.881], [-7.224, 3.236, -13.798], [-3.6, 5.307, -13.75], [-7.533, 6.454, -13.807], [-10.015, 7.882, -13.736], [-0.62, 0.515, -13.722], [-8.626, 3.582, -13.721], [-2.202, 4.73, -13.697], [-3.315, 1.707, -13.72], [-6.149, 6.762, -13.777], [-4.38, 7.661, -12.861], [-1.452, 2.614, -12.772], [-9.324, 5.583, -12.799], [-6.229, 0.317, -12.779], [-6.247, 5.233, -12.287], [-4.519, 2.644, -11.954], [-7.821, 2.713, -11.81], [-2.982, 5.266, -11.738], [-0.005, 0.015, -11.732], [-4.636, 6.216, -10.484], [-4.617, 0.911, -10.49], [-7.674, 6.211, -10.498], [-6.168, 3.553, -10.429], [-1.555, 0.896, -10.405], [-7.686, 0.885, -10.398], [-1.503, 6.203, -10.378], [-3.056, 3.531, -10.384], [-9.244, 3.556, -10.363], [-6.158, 7.133, -9.862], [-9.161, 7.07, -9.758], [-3.057, 1.75, -9.758], [-6.146, 1.74, -9.749], [-3.143, 7.128, -9.72], [-7.71, 4.497, -9.745], [-4.659, 4.448, -9.728], [-1.492, 4.412, -9.697], [-9.286, 1.804, -9.682], [-6.155, 7.11, -7.931], [-9.217, 7.1, -7.879], [-6.152, 1.781, -7.877], [-3.084, 1.771, -7.874], [-3.082, 7.099, -7.862], [-4.619, 4.445, -7.867], [-7.692, 4.446, -7.871], [-1.54, 4.437, -7.84], [-9.232, 1.77, -7.834], [-7.682, 7.992, -7.244], [-6.158, 5.348, -7.243], [-3.092, -0.003, -7.238], [-4.616, 2.662, -7.232], [-10.761, 7.98, -7.228], [-7.687, 2.669, -7.228], [-3.079, 5.325, -7.22], [-9.227, 5.331, -7.217], [-1.55, 2.658, -7.208], [-7.689, 7.994, -5.355], [-7.69, 2.666, -5.346], [-9.23, 5.328, -5.34], [-4.62, 7.992, -5.351], [-4.617, 2.666, -5.35], [-6.154, 5.335, -5.355], [0.001, -0.006, -5.347], [-1.543, 2.661, -5.334], [-3.08, 5.327, -5.342], [-9.227, 7.105, -4.714], [-9.229, 1.774, -4.715], [-1.54, 4.44, -4.711], [-6.155, 7.106, -4.714], [-6.153, 1.776, -4.716], [-7.689, 4.443, -4.715], [-3.08, 7.105, -4.715], [-3.082, 1.774, -4.713], [-4.619, 4.442, -4.716], [-9.23, 7.105, -2.831], [-9.23, 1.776, -2.831], [-1.538, 4.441, -2.831], [-6.153, 7.105, -2.831], [-6.153, 1.776, -2.831], [-7.692, 4.441, -2.831], [-3.077, 7.105, -2.831], [-3.077, 1.776, -2.831], [-4.615, 4.441, -2.831], [-1.538, 6.217, -2.204], [-1.538, 0.888, -2.204], [-3.077, 3.553, -2.204], [-7.692, 6.217, -2.204], [-7.692, 0.888, -2.204], [-9.23, 3.553, -2.204], [-4.615, 6.217, -2.204], [-4.615, 0.888, -2.204], [-6.153, 3.553, -2.204], [-1.538, 6.217, -0.317], [-1.538, 0.888, -0.317], [-3.077, 3.553, -0.317], [-7.692, 6.217, -0.317], [-7.692, 0.888, -0.317], [-9.23, 3.553, -0.317], [-4.615, 6.217, -0.317], [-4.615, 0.888, -0.317], [-6.153, 3.553, -0.317], [-7.692, 7.993, 0.314], [-7.692, 2.664, 0.314], [-9.23, 5.329, 0.314], [-4.615, 7.993, 0.314], [-4.615, 2.664, 0.314], [-6.153, 5.329, 0.314], [0.0, 0.0, 0.314], [-1.538, 2.664, 0.314], [-3.077, 5.329, 0.314], [-7.692, 7.993, 2.206], [-7.692, 2.664, 2.206], [-9.23, 5.329, 2.206], [-4.615, 7.993, 2.206], [-4.615, 2.664, 2.206], [-6.153, 5.329, 2.206], [0.0, 0.0, 2.206], [-1.538, 2.664, 2.206], [-3.077, 5.329, 2.206], [-1.538, 6.217, 2.831], [-1.538, 0.888, 2.831], [-3.077, 3.553, 2.831], [-7.692, 6.217, 2.831], [-7.692, 0.888, 2.831], [-9.23, 3.553, 2.831], [-4.615, 6.217, 2.831], [-4.615, 0.888, 2.831], [-6.153, 3.553, 2.831], [-1.541, 6.218, 4.724], [-1.536, 0.893, 4.712], [-3.076, 3.551, 4.734], [-7.686, 6.22, 4.731], [-7.696, 0.886, 4.717], [-9.222, 3.558, 4.722], [-4.62, 6.218, 4.718], [-4.609, 0.883, 4.733], [-6.161, 3.551, 4.72], [-9.228, 7.104, 5.343], [-9.231, 1.783, 5.338], [-1.526, 4.439, 5.345], [-6.147, 7.101, 5.371], [-6.158, 1.77, 5.334], [-7.689, 4.449, 5.361], [-3.087, 7.114, 5.329], [-3.066, 1.768, 5.356], [-4.63, 4.441, 5.337], [-6.159, 1.772, 7.212], [-3.099, 7.115, 7.209], [-4.639, 4.44, 7.225], [-9.238, 1.785, 7.226], [-9.229, 7.112, 7.233], [-1.515, 4.441, 7.241], [-3.05, 1.756, 7.263], [-7.692, 4.458, 7.276], [-6.144, 7.094, 7.298], [-3.08, 5.33, 7.767], [-4.607, 2.645, 7.804], [-1.557, 7.992, 7.812], [-7.696, 2.665, 7.846], [-7.691, 8.001, 7.87], [-1.526, 2.673, 7.894], [-9.222, 5.359, 7.901], [-6.164, 5.323, 7.944], [-4.612, 7.981, 7.941], [-3.081, 5.322, 9.598], [-4.577, 2.625, 9.651], [-1.598, 7.987, 9.67], [-7.718, 2.657, 9.718], [-6.151, 0.034, 9.759], [-9.23, 5.416, 9.855], [-1.515, 2.699, 9.858], [-4.611, 7.962, 9.943], [-6.179, 5.294, 9.955], [-4.537, 4.376, 10.233], [-6.128, 1.851, 10.335], [-1.579, 4.536, 10.342], [-9.207, 1.716, 10.36], [-9.279, 7.28, 10.382], [-3.035, 6.99, 10.384], [-3.084, 1.796, 10.468], [-7.794, 4.352, 10.53], [-6.238, 7.14, 10.585], [-1.997, 5.006, 12.166], [-8.93, 1.193, 12.18], [-8.103, 0.06, 12.198], [-2.767, 6.281, 12.2], [-3.567, 3.822, 12.327], [-3.114, 2.015, 12.322], [-7.949, 4.136, 12.391], [-6.428, 7.158, 12.474], [-5.945, 4.993, 12.546], [-0.99, 2.972, 12.839], [-4.224, 7.881, 12.86], [-6.261, 1.15, 12.909], [-9.136, 6.025, 12.924], [-9.006, 0.509, 14.327], [-2.688, 5.478, 14.345], [-3.786, 2.28, 14.483], [-7.801, 3.726, 14.512], [-6.581, 7.029, 14.651], [-5.804, 4.854, 15.113], [-7.091, 1.599, 15.159], [-0.55, 2.717, 15.152], [-5.74, 1.202, 15.201], [-9.894, 6.372, 15.161], [-3.085, 0.148, 15.203], [-3.341, 7.583, 15.171], [-8.565, 5.901, 15.201], [-1.829, 3.278, 15.156], [-4.587, 4.389, 15.463], [-7.255, 5.329, 16.818], [-1.975, 7.01, 16.766], [-4.387, 0.771, 16.829], [-8.46, 2.133, 16.78], [-3.214, 3.83, 16.792], [-8.572, 7.788, 16.817], [-1.791, 1.412, 16.806], [-5.884, 2.977, 16.864], [-9.844, 4.588, 16.796], [-4.617, 6.299, 16.877], [-5.872, 4.867, 18.399], [-9.869, 6.466, 18.387], [-3.084, 0.119, 18.433], [-7.116, 1.642, 18.42], [-1.872, 3.3, 18.404], [-8.566, 5.922, 18.407], [-3.315, 7.557, 18.423], [-5.785, 1.152, 18.428], [-0.568, 2.742, 18.406], [-4.55, 4.372, 18.425], [-6.598, 7.018, 19.153], [-9.063, 0.608, 19.169], [-3.814, 2.229, 19.184], [-7.845, 3.788, 19.171], [-2.598, 5.423, 19.175], [-9.234, 6.186, 20.655], [-3.956, 7.82, 20.674], [-6.461, 1.403, 20.666], [-1.207, 3.025, 20.661], [-5.214, 4.612, 20.66], [-7.28, 7.237, 21.376], [-0.462, 0.91, 21.448], [-4.46, 2.507, 21.377], [-8.499, 4.046, 21.423], [-3.263, 5.69, 21.443], [-8.423, 0.328, 21.439], [-3.132, 2.01, 21.416], [-7.185, 3.518, 21.394], [-1.962, 5.16, 21.455], [-5.95, 6.742, 21.371], [-8.648, 7.66, 23.005], [-1.735, 1.59, 23.052], [-5.812, 2.976, 22.993], [-9.863, 4.573, 23.066], [-4.611, 6.275, 23.024], [-8.34, 2.189, 23.121], [-3.29, 3.868, 23.082], [-7.182, 5.339, 22.931], [-2.022, 7.039, 23.148], [-4.416, 0.625, 22.828]]}, "structure_relaxed_in_r2scan": {"lattice_angstrom": [[-1.538, 7.993, 0.0], [-9.23, 0.0, 0.0], [0.144, 0.421, 38.431]], "species": ["C", "C", "C", "C", "C", "C", "C", "C", "C", "C", "Sc", "Sc", "Sc", "Sc", "Sc", "Sc", "Sc", "Sc", "Sc", "C", "C", "C", "C", "C", "C", "C", "C", "C", "Si", "Si", "Si", "Si", "Si", "Si", "Si", "Si", "Si", "C", "C", "C", "C", "C", "C", "C", "C", "C", "Si", "Si", "Si", "Si", "Si", "Si", "Si", "Si", "Si", "C", "C", "C", "C", "C", "C", "C", "C", "C", "Si", "Si", "Si", "Si", "Si", "Si", "Si", "Si", "Si", "C", "C", "C", "C", "C", "C", "C", "C", "C", "Si", "Si", "Si", "Si", "Si", "Si", "Si", "Si", "Si", "C", "C", "C", "C", "C", "C", "C", "C", "C", "Si", "Si", "Si", "Si", "Si", "Si", "Si", "Si", "Si", "C", "C", "C", "C", "C", "C", "C", "C", "C", "Si", "Si", "Si", "Si", "Si", "Si", "Si", "Si", "Si", "C", "C", "C", "C", "C", "C", "C", "C", "C", "Si", "Si", "Si", "Si", "Si", "Si", "Si", "Si", "Si", "C", "C", "C", "C", "C", "C", "C", "C", "C", "Si", "Si", "Si", "Si", "Si", "Si", "Si", "Si", "Si", "C", "C", "C", "C", "C", "C", "C", "C", "C", "Si", "Si", "Si", "Si", "Si", "Si", "Si", "Si", "Si", "C", "C", "C", "C", "Si", "C", "C", "C", "Sc", "Sc", "Sc", "Sc", "Sc", "Sc", "Sc", "Sc", "Sc", "Sc", "C", "C", "C", "C", "C", "C", "C", "C", "C", "C", "Ru", "Ru", "Ru", "Ru", "Ru", "Sc", "Sc", "Sc", "Sc", "Sc", "C", "C", "C", "C", "C", "C", "C", "C", "C", "C", "Sc", "Sc", "Sc", "Sc", "Sc", "Sc", "Sc", "Sc", "Sc", "Sc", "C", "C", "C", "C", "C", "C", "C", "C", "C", "C", "Ru", "Ru", "Ru", "Ru", "Ru", "Sc", "Sc", "Sc", "Sc", "Sc"], "cartesian_positions_angstrom": [[-4.683, 1.787, -13.915], [-7.148, 3.144, -13.832], [-3.48, 5.401, -13.842], [-7.502, 6.498, -13.84], [-10.015, 7.892, -13.798], [-0.577, 0.562, -13.783], [-8.507, 3.614, -13.731], [-2.156, 4.774, -13.763], [-3.274, 1.766, -13.781], [-6.096, 6.754, -13.819], [-4.386, 7.686, -12.979], [-1.425, 2.666, -12.972], [-9.314, 5.642, -12.982], [-6.221, 0.374, -12.892], [-6.324, 5.267, -12.315], [-4.511, 2.657, -12.003], [-7.824, 2.752, -11.806], [-2.979, 5.276, -11.781], [-0.026, 0.045, -11.771], [-4.621, 6.216, -10.477], [-4.617, 0.918, -10.488], [-7.673, 6.205, -10.486], [-6.161, 3.56, -10.437], [-1.537, 0.892, -10.38], [-7.676, 0.9, -10.42], [-1.503, 6.213, -10.401], [-3.062, 3.547, -10.395], [-9.232, 3.548, -10.339], [-6.155, 7.138, -9.875], [-9.161, 7.076, -9.796], [-3.053, 1.76, -9.789], [-6.136, 1.753, -9.766], [-3.132, 7.126, -9.739], [-7.705, 4.498, -9.743], [-4.65, 4.455, -9.749], [-1.487, 4.422, -9.733], [-9.275, 1.803, -9.691], [-6.154, 7.113, -7.929], [-9.217, 7.103, -7.895], [-6.152, 1.783, -7.88], [-3.08, 1.776, -7.885], [-3.077, 7.098, -7.864], [-4.62, 4.443, -7.871], [-7.684, 4.446, -7.863], [-1.54, 4.443, -7.857], [-9.226, 1.769, -7.832], [-7.682, 7.992, -7.255], [-6.153, 5.35, -7.247], [-3.089, 0.0, -7.252], [-4.612, 2.662, -7.243], [-10.756, 7.981, -7.239], [-7.684, 2.669, -7.231], [-3.078, 5.325, -7.234], [-9.227, 5.333, -7.234], [-1.547, 2.664, -7.228], [-7.688, 7.995, -5.356], [-7.689, 2.667, -5.342], [-9.229, 5.331, -5.344], [-4.615, 7.994, -5.355], [-4.614, 2.666, -5.35], [-6.151, 5.337, -5.351], [0.002, -0.008, -5.347], [-1.54, 2.661, -5.342], [-3.078, 5.325, -5.345], [-9.226, 7.106, -4.717], [-9.228, 1.773, -4.718], [-1.537, 4.44, -4.716], [-6.152, 7.109, -4.719], [-6.15, 1.778, -4.719], [-7.688, 4.445, -4.718], [-3.078, 7.103, -4.719], [-3.078, 1.775, -4.717], [-4.617, 4.442, -4.718], [-9.23, 7.105, -2.831], [-9.23, 1.776, -2.831], [-1.538, 4.441, -2.831], [-6.153, 7.105, -2.831], [-6.153, 1.776, -2.831], [-7.692, 4.441, -2.831], [-3.077, 7.105, -2.831], [-3.077, 1.776, -2.831], [-4.615, 4.441, -2.831], [-1.538, 6.217, -2.204], [-1.538, 0.888, -2.204], [-3.077, 3.553, -2.204], [-7.692, 6.217, -2.204], [-7.692, 0.888, -2.204], [-9.23, 3.553, -2.204], [-4.615, 6.217, -2.204], [-4.615, 0.888, -2.204], [-6.153, 3.553, -2.204], [-1.538, 6.217, -0.317], [-1.538, 0.888, -0.317], [-3.077, 3.553, -0.317], [-7.692, 6.217, -0.317], [-7.692, 0.888, -0.317], [-9.23, 3.553, -0.317], [-4.615, 6.217, -0.317], [-4.615, 0.888, -0.317], [-6.153, 3.553, -0.317], [-7.692, 7.993, 0.314], [-7.692, 2.664, 0.314], [-9.23, 5.329, 0.314], [-4.615, 7.993, 0.314], [-4.615, 2.664, 0.314], [-6.153, 5.329, 0.314], [0.0, 0.0, 0.314], [-1.538, 2.664, 0.314], [-3.077, 5.329, 0.314], [-7.692, 7.993, 2.206], [-7.692, 2.664, 2.206], [-9.23, 5.329, 2.206], [-4.615, 7.993, 2.206], [-4.615, 2.664, 2.206], [-6.153, 5.329, 2.206], [0.0, 0.0, 2.206], [-1.538, 2.664, 2.206], [-3.077, 5.329, 2.206], [-1.538, 6.217, 2.831], [-1.538, 0.888, 2.831], [-3.077, 3.553, 2.831], [-7.692, 6.217, 2.831], [-7.692, 0.888, 2.831], [-9.23, 3.553, 2.831], [-4.615, 6.217, 2.831], [-4.615, 0.888, 2.831], [-6.153, 3.553, 2.831], [-1.542, 6.212, 4.718], [-1.54, 0.89, 4.706], [-3.078, 3.552, 4.729], [-7.689, 6.215, 4.726], [-7.694, 0.883, 4.713], [-9.224, 3.552, 4.717], [-4.62, 6.217, 4.712], [-4.609, 0.881, 4.729], [-6.16, 3.549, 4.714], [-9.232, 7.101, 5.344], [-9.234, 1.775, 5.338], [-1.527, 4.434, 5.346], [-6.149, 7.097, 5.369], [-6.157, 1.77, 5.338], [-7.689, 4.444, 5.362], [-3.087, 7.11, 5.328], [-3.067, 1.769, 5.356], [-4.632, 4.442, 5.339], [-6.159, 1.77, 7.21], [-3.099, 7.109, 7.202], [-4.641, 4.438, 7.219], [-9.242, 1.776, 7.22], [-9.233, 7.108, 7.226], [-1.518, 4.438, 7.233], [-3.055, 1.756, 7.253], [-7.694, 4.448, 7.269], [-6.142, 7.096, 7.285], [-3.082, 5.325, 7.769], [-4.608, 2.644, 7.816], [-1.562, 7.984, 7.819], [-7.7, 2.656, 7.855], [-7.691, 7.997, 7.867], [-1.53, 2.67, 7.898], [-9.224, 5.354, 7.899], [-6.166, 5.321, 7.94], [-4.611, 7.981, 7.94], [-3.086, 5.319, 9.587], [-4.585, 2.632, 9.656], [-1.611, 7.974, 9.675], [-7.727, 2.653, 9.716], [-6.158, 0.027, 9.738], [-9.232, 5.407, 9.847], [-1.524, 2.7, 9.851], [-4.622, 7.964, 9.922], [-6.175, 5.291, 9.946], [-4.533, 4.376, 10.244], [-6.135, 1.842, 10.376], [-1.584, 4.544, 10.347], [-9.218, 1.718, 10.348], [-9.273, 7.274, 10.357], [-3.059, 6.98, 10.4], [-3.092, 1.793, 10.473], [-7.8, 4.344, 10.53], [-6.248, 7.146, 10.58], [-2.01, 5.0, 12.169], [-8.95, 1.218, 12.183], [-8.103, 0.114, 12.218], [-2.848, 6.286, 12.204], [-3.567, 3.817, 12.362], [-3.135, 2.012, 12.331], [-7.942, 4.144, 12.391], [-6.466, 7.167, 12.461], [-5.935, 5.031, 12.535], [-0.975, 3.006, 12.918], [-4.21, 7.879, 12.94], [-6.224, 1.203, 12.918], [-9.13, 6.058, 12.944], [-8.96, 0.56, 14.351], [-2.644, 5.536, 14.322], [-3.785, 2.272, 14.488], [-7.769, 3.76, 14.527], [-6.597, 7.066, 14.645], [-5.826, 4.903, 15.191], [-7.068, 1.633, 15.187], [-0.524, 2.769, 15.186], [-5.731, 1.205, 15.239], [-9.878, 6.409, 15.178], [-3.091, 0.159, 15.244], [-3.335, 7.611, 15.183], [-8.549, 5.933, 15.221], [-1.827, 3.273, 15.202], [-4.582, 4.422, 15.408], [-7.237, 5.332, 16.844], [-1.969, 7.032, 16.782], [-4.375, 0.792, 16.849], [-8.428, 2.213, 16.806], [-3.227, 3.823, 16.748], [-8.553, 7.81, 16.836], [-1.762, 1.417, 16.81], [-5.857, 3.001, 16.879], [-9.845, 4.64, 16.791], [-4.611, 6.313, 16.871], [-5.863, 4.892, 18.42], [-9.854, 6.492, 18.396], [-3.072, 0.13, 18.437], [-7.094, 1.681, 18.438], [-1.859, 3.324, 18.394], [-8.55, 5.946, 18.414], [-3.299, 7.576, 18.423], [-5.767, 1.175, 18.441], [-0.55, 2.768, 18.39], [-4.539, 4.375, 18.412], [-6.585, 7.032, 19.182], [-9.04, 0.63, 19.18], [-3.793, 2.255, 19.194], [-7.829, 3.819, 19.194], [-2.594, 5.442, 19.173], [-9.223, 6.214, 20.675], [-3.95, 7.845, 20.673], [-6.434, 1.416, 20.674], [-1.189, 3.05, 20.663], [-5.203, 4.631, 20.671], [-7.269, 7.25, 21.394], [-0.452, 0.934, 21.45], [-4.444, 2.516, 21.405], [-8.473, 4.075, 21.44], [-3.249, 5.697, 21.446], [-8.406, 0.365, 21.434], [-3.115, 2.024, 21.416], [-7.169, 3.555, 21.43], [-1.952, 5.174, 21.459], [-5.94, 6.76, 21.394], [-8.629, 7.696, 23.004], [-1.719, 1.645, 23.039], [-5.795, 3.002, 23.017], [-9.845, 4.572, 23.063], [-4.61, 6.238, 23.025], [-8.321, 2.185, 23.146], [-3.272, 3.888, 23.095], [-7.188, 5.37, 23.014], [-2.027, 7.1, 23.133], [-4.376, 0.637, 22.892]]}}, {"contact_face": "(001)", "contact_strains_percent": [1.8, -5.4], "area_angstrom2": 57.4, "formula": "C101Ru8Sc30Si63", "electron_barrier_eV": 1.23, "hole_barrier_eV": 1.68, "interface_energy_J_per_m2": 1.65, "rough_electron_barrier_at_the_opposite_face_eV": 1.18, "k_mesh": [6, 4, 1], "largest_force_eV_per_angstrom": 0.123, "relaxation_settled": true, "thickest_mixed_layer_angstrom": 0.0, "contact_atoms": 75, "contact_atoms_over_3.6_angstrom_from_the_semiconductors": 50, "structure_from_the_learned_potential": {"lattice_angstrom": [[0.0, 5.329, 0.0], [-10.768, -2.664, 0.0], [-3.833, -2.246, 38.292]], "species": ["C", "C", "C", "C", "C", "C", "C", "C", "Sc", "Sc", "Sc", "Sc", "Sc", "Sc", "C", "C", "C", "C", "C", "C", "C", "Si", "Si", "Si", "Si", "Si", "Si", "Si", "C", "C", "C", "C", "C", "C", "C", "Si", "Si", "Si", "Si", "Si", "Si", "Si", "C", "C", "C", "C", "C", "C", "C", "Si", "Si", "Si", "Si", "Si", "Si", "Si", "C", "C", "C", "C", "C", "C", "C", "Si", "Si", "Si", "Si", "Si", "Si", "Si", "C", "C", "C", "C", "C", "C", "C", "Si", "Si", "Si", "Si", "Si", "Si", "Si", "C", "C", "C", "C", "C", "C", "C", "Si", "Si", "Si", "Si", "Si", "Si", "Si", "C", "C", "C", "C", "C", "C", "C", "Si", "Si", "Si", "Si", "Si", "Si", "Si", "C", "C", "C", "C", "C", "C", "C", "Si", "Si", "Si", "Si", "Si", "Si", "Si", "C", "C", "C", "C", "C", "C", "C", "Si", "Si", "Si", "Si", "Si", "Si", "Si", "C", "C", "C", "C", "C", "Sc", "C", "Sc", "Sc", "Sc", "Sc", "Sc", "Sc", "Sc", "C", "C", "C", "C", "C", "C", "C", "C", "Ru", "Ru", "Ru", "Ru", "Sc", "Sc", "Sc", "Sc", "C", "C", "C", "C", "C", "C", "C", "C", "Sc", "Sc", "Sc", "Sc", "Sc", "Sc", "Sc", "Sc", "C", "C", "C", "C", "C", "C", "C", "C", "Ru", "Ru", "Ru", "Ru", "Sc", "Sc", "Sc", "Sc"], "cartesian_positions_angstrom": [[-1.573, 1.16, -13.675], [-6.136, 1.474, -13.669], [-9.707, 0.533, -13.659], [-8.766, -0.598, -13.658], [-3.321, 3.524, -13.625], [-4.412, -0.921, -13.574], [-6.831, 2.641, -13.579], [-0.88, -0.02, -13.547], [-9.216, 2.64, -12.803], [-6.464, -0.472, -12.614], [-1.313, 3.069, -12.581], [-4.775, 2.605, -12.067], [-2.898, 0.066, -12.046], [-9.265, -0.033, -11.617], [-4.596, 0.918, -10.48], [-3.063, 3.594, -10.459], [-6.11, 3.552, -10.442], [-7.699, 0.85, -10.425], [-9.251, -1.81, -10.394], [-0.022, 3.525, -10.369], [-1.586, 0.893, -10.363], [-6.178, 1.756, -9.812], [-4.61, -0.847, -9.788], [-1.523, 4.447, -9.758], [-3.063, 1.827, -9.76], [-7.638, -0.96, -9.746], [-9.247, 1.8, -9.719], [-0.084, 1.715, -9.713], [-6.152, 1.776, -7.905], [-4.609, -0.872, -7.893], [-3.09, 1.796, -7.871], [-7.683, -0.903, -7.87], [-1.542, 4.441, -7.862], [-9.229, 1.764, -7.85], [-0.005, 1.764, -7.842], [-4.622, 2.677, -7.251], [-3.077, 0.012, -7.244], [-6.147, 0.005, -7.247], [-9.228, -0.016, -7.234], [-7.684, 2.652, -7.232], [-1.546, 2.668, -7.225], [-0.007, 5.318, -7.215], [-9.228, -0.005, -5.345], [-6.154, 0.003, -5.354], [-7.69, 2.66, -5.346], [-3.079, 0.003, -5.35], [-4.621, 2.67, -5.354], [-0.001, -0.005, -5.333], [-1.542, 2.664, -5.338], [-0.001, 1.775, -4.716], [-7.689, -0.89, -4.72], [-9.229, 1.772, -4.716], [-4.616, -0.885, -4.722], [-6.152, 1.777, -4.719], [-1.543, 4.441, -4.716], [-3.082, 1.778, -4.721], [0.0, 1.776, -2.831], [-7.692, -0.888, -2.831], [-9.23, 1.776, -2.831], [-4.615, -0.888, -2.831], [-6.153, 1.776, -2.831], [-1.538, 4.441, -2.831], [-3.077, 1.776, -2.831], [-1.538, 0.888, -2.204], [-9.23, -1.776, -2.204], [0.0, 3.553, -2.204], [-6.153, 3.553, -2.204], [-7.692, 0.888, -2.204], [-3.077, 3.553, -2.204], [-4.615, 0.888, -2.204], [-1.538, 0.888, -0.317], [-9.23, -1.776, -0.317], [0.0, 3.553, -0.317], [-6.153, 3.553, -0.317], [-7.692, 0.888, -0.317], [-3.077, 3.553, -0.317], [-4.615, 0.888, -0.317], [-9.23, 0.0, 0.314], [-6.153, 0.0, 0.314], [-7.692, 2.664, 0.314], [-3.077, 0.0, 0.314], [-4.615, 2.664, 0.314], [0.0, 0.0, 0.314], [-1.538, 2.664, 0.314], [-9.23, 0.0, 2.206], [-6.153, 0.0, 2.206], [-7.692, 2.664, 2.206], [-3.077, 0.0, 2.206], [-4.615, 2.664, 2.206], [0.0, 0.0, 2.206], [-1.538, 2.664, 2.206], [-1.538, 0.888, 2.831], [-9.23, -1.776, 2.831], [0.0, 3.553, 2.831], [-6.153, 3.553, 2.831], [-7.692, 0.888, 2.831], [-3.077, 3.553, 2.831], [-4.615, 0.888, 2.831], [-1.537, 0.878, 4.742], [-9.241, -1.774, 4.724], [-0.007, 3.542, 4.734], [-6.153, 3.56, 4.706], [-7.7, 0.899, 4.709], [-3.065, 3.551, 4.73], [-4.603, 0.889, 4.716], [-0.009, 1.769, 5.379], [-7.697, -0.877, 5.318], [-9.246, 1.779, 5.342], [-4.608, -0.89, 5.331], [-6.148, 1.779, 5.309], [-1.53, 4.432, 5.384], [-3.068, 1.778, 5.363], [-6.15, 1.776, 7.174], [-7.699, -0.87, 7.19], [-4.605, -0.897, 7.21], [-9.252, 1.787, 7.232], [-3.065, 1.781, 7.271], [-1.521, 4.432, 7.314], [-0.012, 1.774, 7.307], [-7.689, 2.671, 7.767], [-6.143, 0.003, 7.796], [-4.633, 2.654, 7.842], [-9.228, 0.016, 7.862], [-3.082, -0.004, 7.869], [-10.756, 2.671, 7.956], [-1.542, 2.661, 7.978], [-7.678, 2.676, 9.604], [-6.126, -0.004, 9.67], [-4.692, 2.635, 9.733], [-3.111, -0.013, 9.744], [-9.205, 0.047, 9.754], [-10.722, -2.637, 9.959], [-1.548, 2.676, 9.968], [-7.646, -0.905, 10.246], [-6.257, 1.74, 10.333], [-4.645, -0.936, 10.35], [-9.089, 1.81, 10.403], [-3.209, 1.731, 10.44], [-1.591, 4.536, 10.479], [-10.664, -0.812, 10.583], [-6.975, 1.555, 12.17], [-4.516, -1.02, 12.196], [-8.36, 1.898, 12.214], [-1.912, 4.77, 12.343], [-10.472, -0.662, 12.458], [-1.884, 2.547, 12.626], [-3.283, -0.68, 12.762], [-10.449, 2.374, 12.889], [-7.974, -0.785, 12.881], [-4.923, 1.153, 12.927], [-7.655, 1.817, 14.378], [-4.89, 3.812, 14.409], [-2.265, 0.203, 14.509], [-10.401, -0.305, 14.599], [-1.928, 2.446, 15.147], [-7.204, -1.405, 15.097], [-8.11, -0.325, 15.152], [-5.384, 1.683, 15.179], [-9.898, 1.87, 15.212], [-0.081, 0.218, 15.25], [-4.563, 0.554, 15.22], [-2.74, 3.524, 15.392], [-1.087, 1.248, 16.849], [-8.886, 0.846, 16.811], [-3.618, -0.606, 16.861], [-6.352, 2.752, 16.781], [-0.9, 3.948, 16.889], [-9.035, -1.859, 16.826], [-3.683, 2.035, 16.868], [-6.315, 0.07, 16.795], [-0.067, 0.261, 18.444], [-8.11, -0.364, 18.441], [-2.752, 3.59, 18.491], [-5.453, 1.602, 18.436], [-1.87, 2.492, 18.482], [-9.899, 1.876, 18.432], [-4.556, 0.511, 18.453], [-7.229, -1.459, 18.434], [-2.312, 0.379, 19.251], [-10.373, -0.27, 19.198], [-5.003, 3.719, 19.224], [-7.672, 1.747, 19.211], [-10.367, 2.4, 20.699], [-7.688, -0.928, 20.704], [-2.305, 3.05, 20.755], [-5.003, 1.057, 20.701], [-0.02, 2.956, 21.471], [-8.148, 2.272, 21.463], [-2.777, 0.909, 21.5], [-5.426, -1.048, 21.466], [-1.83, -0.128, 21.498], [-9.934, -0.822, 21.463], [-4.577, 3.162, 21.488], [-7.216, 1.205, 21.459], [-0.787, 4.19, 23.105], [-9.16, -2.014, 23.117], [-3.817, 1.927, 23.124], [-6.205, 0.155, 23.086], [-1.012, 1.494, 23.108], [-8.937, 0.67, 23.052], [-3.597, -0.715, 23.124], [-6.435, 2.796, 23.062]]}, "structure_relaxed_in_r2scan": {"lattice_angstrom": [[0.0, 5.329, 0.0], [-10.768, -2.664, 0.0], [-3.795, -2.25, 38.336]], "species": ["C", "C", "C", "C", "C", "C", "C", "C", "Sc", "Sc", "Sc", "Sc", "Sc", "Sc", "C", "C", "C", "C", "C", "C", "C", "Si", "Si", "Si", "Si", "Si", "Si", "Si", "C", "C", "C", "C", "C", "C", "C", "Si", "Si", "Si", "Si", "Si", "Si", "Si", "C", "C", "C", "C", "C", "C", "C", "Si", "Si", "Si", "Si", "Si", "Si", "Si", "C", "C", "C", "C", "C", "C", "C", "Si", "Si", "Si", "Si", "Si", "Si", "Si", "C", "C", "C", "C", "C", "C", "C", "Si", "Si", "Si", "Si", "Si", "Si", "Si", "C", "C", "C", "C", "C", "C", "C", "Si", "Si", "Si", "Si", "Si", "Si", "Si", "C", "C", "C", "C", "C", "C", "C", "Si", "Si", "Si", "Si", "Si", "Si", "Si", "C", "C", "C", "C", "C", "C", "C", "Si", "Si", "Si", "Si", "Si", "Si", "Si", "C", "C", "C", "C", "C", "C", "C", "Si", "Si", "Si", "Si", "Si", "Si", "Si", "C", "C", "C", "C", "C", "Sc", "C", "Sc", "Sc", "Sc", "Sc", "Sc", "Sc", "Sc", "C", "C", "C", "C", "C", "C", "C", "C", "Ru", "Ru", "Ru", "Ru", "Sc", "Sc", "Sc", "Sc", "C", "C", "C", "C", "C", "C", "C", "C", "Sc", "Sc", "Sc", "Sc", "Sc", "Sc", "Sc", "Sc", "C", "C", "C", "C", "C", "C", "C", "C", "Ru", "Ru", "Ru", "Ru", "Sc", "Sc", "Sc", "Sc"], "cartesian_positions_angstrom": [[-1.611, 1.114, -13.687], [-6.108, 1.478, -13.684], [-9.68, 0.521, -13.674], [-8.787, -0.629, -13.672], [-3.341, 3.477, -13.634], [-4.405, -0.928, -13.589], [-6.874, 2.614, -13.622], [-0.866, -0.04, -13.587], [-9.215, 2.626, -12.811], [-6.457, -0.48, -12.657], [-1.335, 3.035, -12.59], [-4.79, 2.601, -12.074], [-2.938, 0.037, -12.06], [-9.263, -0.035, -11.6], [-4.59, 0.918, -10.465], [-3.06, 3.581, -10.459], [-6.118, 3.562, -10.44], [-7.702, 0.853, -10.42], [-9.244, -1.809, -10.396], [-0.023, 3.528, -10.377], [-1.583, 0.894, -10.368], [-6.175, 1.762, -9.812], [-4.61, -0.854, -9.792], [-1.529, 4.45, -9.761], [-3.061, 1.817, -9.758], [-7.635, -0.95, -9.742], [-9.246, 1.798, -9.724], [-0.082, 1.718, -9.719], [-6.152, 1.776, -7.901], [-4.606, -0.873, -7.888], [-3.086, 1.795, -7.864], [-7.684, -0.901, -7.862], [-1.539, 4.439, -7.862], [-9.231, 1.769, -7.85], [-0.005, 1.766, -7.843], [-4.619, 2.676, -7.253], [-3.075, 0.011, -7.244], [-6.144, 0.005, -7.25], [-9.23, -0.012, -7.237], [-7.684, 2.654, -7.235], [-1.545, 2.668, -7.226], [-0.007, 5.322, -7.22], [-9.228, -0.005, -5.344], [-6.151, 0.003, -5.352], [-7.689, 2.662, -5.344], [-3.078, 0.003, -5.346], [-4.62, 2.668, -5.352], [0.001, -0.005, -5.334], [-1.54, 2.666, -5.336], [-0.001, 1.775, -4.717], [-7.688, -0.889, -4.721], [-9.228, 1.772, -4.717], [-4.615, -0.887, -4.722], [-6.152, 1.777, -4.72], [-1.541, 4.442, -4.716], [-3.08, 1.778, -4.721], [0.0, 1.776, -2.831], [-7.692, -0.888, -2.831], [-9.23, 1.776, -2.831], [-4.615, -0.888, -2.831], [-6.153, 1.776, -2.831], [-1.538, 4.441, -2.831], [-3.077, 1.776, -2.831], [-1.538, 0.888, -2.204], [-9.23, -1.776, -2.204], [0.0, 3.553, -2.204], [-6.153, 3.553, -2.204], [-7.692, 0.888, -2.204], [-3.077, 3.553, -2.204], [-4.615, 0.888, -2.204], [-1.538, 0.888, -0.317], [-9.23, -1.776, -0.317], [0.0, 3.553, -0.317], [-6.153, 3.553, -0.317], [-7.692, 0.888, -0.317], [-3.077, 3.553, -0.317], [-4.615, 0.888, -0.317], [-9.23, 0.0, 0.314], [-6.153, 0.0, 0.314], [-7.692, 2.664, 0.314], [-3.077, 0.0, 0.314], [-4.615, 2.664, 0.314], [0.0, 0.0, 0.314], [-1.538, 2.664, 0.314], [-9.23, 0.0, 2.206], [-6.153, 0.0, 2.206], [-7.692, 2.664, 2.206], [-3.077, 0.0, 2.206], [-4.615, 2.664, 2.206], [0.0, 0.0, 2.206], [-1.538, 2.664, 2.206], [-1.538, 0.888, 2.831], [-9.23, -1.776, 2.831], [0.0, 3.553, 2.831], [-6.153, 3.553, 2.831], [-7.692, 0.888, 2.831], [-3.077, 3.553, 2.831], [-4.615, 0.888, 2.831], [-1.537, 0.879, 4.738], [-9.241, -1.769, 4.718], [-0.003, 3.542, 4.729], [-6.153, 3.561, 4.702], [-7.702, 0.898, 4.705], [-3.065, 3.55, 4.726], [-4.608, 0.89, 4.714], [-0.01, 1.769, 5.379], [-7.697, -0.877, 5.322], [-9.244, 1.785, 5.342], [-4.608, -0.891, 5.331], [-6.152, 1.781, 5.312], [-1.528, 4.431, 5.379], [-3.069, 1.778, 5.361], [-6.153, 1.777, 7.172], [-7.697, -0.866, 7.189], [-4.606, -0.898, 7.206], [-9.248, 1.789, 7.223], [-3.07, 1.776, 7.265], [-1.528, 4.425, 7.303], [-0.012, 1.772, 7.3], [-7.689, 2.677, 7.775], [-6.143, 0.003, 7.805], [-4.635, 2.652, 7.843], [-9.228, 0.019, 7.863], [-3.084, -0.007, 7.876], [-10.759, 2.666, 7.945], [-1.545, 2.654, 7.975], [-7.684, 2.681, 9.607], [-6.135, -0.001, 9.67], [-4.687, 2.638, 9.737], [-3.112, -0.019, 9.748], [-9.207, 0.041, 9.736], [-10.728, -2.644, 9.942], [-1.551, 2.67, 9.971], [-7.653, -0.898, 10.32], [-6.256, 1.742, 10.307], [-4.66, -0.927, 10.343], [-9.094, 1.792, 10.384], [-3.21, 1.729, 10.461], [-1.589, 4.525, 10.475], [-10.647, -0.82, 10.573], [-6.968, 1.562, 12.204], [-4.556, -1.0, 12.204], [-8.349, 1.86, 12.24], [-1.918, 4.749, 12.373], [-10.434, -0.672, 12.44], [-1.822, 2.527, 12.633], [-3.3, -0.74, 12.742], [-10.433, 2.355, 12.948], [-7.863, -0.89, 12.913], [-4.897, 1.158, 12.943], [-7.653, 1.756, 14.409], [-4.886, 3.793, 14.433], [-2.235, 0.159, 14.518], [-10.352, -0.325, 14.594], [-1.906, 2.423, 15.171], [-7.202, -1.449, 15.16], [-8.085, -0.355, 15.207], [-5.347, 1.658, 15.215], [-9.912, 1.818, 15.26], [-0.042, 0.224, 15.289], [-4.534, 0.539, 15.242], [-2.75, 3.488, 15.37], [-1.03, 1.258, 16.87], [-8.877, 0.811, 16.849], [-3.68, -0.695, 16.857], [-6.272, 2.769, 16.812], [-0.889, 3.934, 16.896], [-9.016, -1.882, 16.849], [-3.626, 1.978, 16.889], [-6.314, 0.078, 16.827], [-0.026, 0.252, 18.461], [-8.082, -0.383, 18.466], [-2.73, 3.559, 18.494], [-5.415, 1.579, 18.465], [-1.847, 2.454, 18.488], [-9.887, 1.834, 18.449], [-4.541, 0.474, 18.476], [-7.204, -1.48, 18.465], [-2.282, 0.343, 19.249], [-10.343, -0.287, 19.227], [-4.975, 3.684, 19.245], [-7.647, 1.732, 19.229], [-10.338, 2.384, 20.725], [-7.656, -0.948, 20.729], [-2.279, 3.02, 20.749], [-4.976, 1.014, 20.736], [-0.011, 2.926, 21.487], [-8.101, 2.258, 21.486], [-2.74, 0.887, 21.51], [-5.412, -1.103, 21.489], [-1.82, -0.168, 21.504], [-9.899, -0.827, 21.479], [-4.539, 3.13, 21.507], [-7.21, 1.169, 21.48], [-0.849, 4.096, 23.105], [-9.043, -1.966, 23.128], [-3.702, 1.956, 23.13], [-6.276, 0.049, 23.117], [-0.944, 1.423, 23.136], [-8.954, 0.704, 23.083], [-3.607, -0.697, 23.158], [-6.36, 2.71, 23.098]]}}], "notes_on_the_results": {"notes": ["the search could add or remove atoms at the chemical potentials given, as if from a reservoir, and the interface energy includes what that gained; had the two crystals been their only source, with pure elements left over, the same cells would give 2.32 J/m², or less if those elements reacted in turn"]}, "run_times": ["structure search with the learned potential PET-MAD, 2 runs (202 to 259 atoms): 1,232 to 1,580 s each on 16 vCPUs (AMD EPYC).", "r²SCAN relaxation in our DFT code, 2 runs (202 to 259 atoms): 364 to 891 s each on 16 vCPUs (AMD EPYC, Intel Xeon).", "r²SCAN single point in our DFT code (259 atoms): 2,055 s on 16 vCPUs (AMD EPYC).", "r²SCAN single point in our DFT code (202 atoms): 478 s on 16 vCPUs (Intel Xeon)."]}